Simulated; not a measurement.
{"formula": "Sr2Au6ZnAl", "space_group": "C2/m", "property": "plasma frequency and Fermi velocity", "method": {"name": "r²SCAN", "program": "The DFT code and BoltzTraP2 26.3.1", "known_error": "In our tests on 28 metals, its plasma frequencies missed the measured ones by 13% in the median and were mostly too high, most of all in the magnets Fe and FeSn, at 1.7 and 2.6 times the measured."}, "notes": ["BoltzTraP2 interpolated the bands from 1876 irreducible k-points. The sums over the Fermi surface are at 300 K, without spin–orbit coupling. The plasma frequency is Drude's, unscreened. All electrons are taken to have one mean free path λ, which isn't calculated. Correlations that make electrons heavier are left out."], "structure": {"cell": {"a": 12.635, "b": 5.699, "c": 8.612, "beta": 131.81}, "sites": [["Sr", "4i", 0.2549, 0, 0.8053], ["Au", "4i", 0.2492, 0, 0.3723], ["Au", "8j", 0.0124, 0.2478, 0.267], ["Zn", "2a", 0, 0, 0], ["Al", "2d", 0, 0.5, 0.5]], "relaxed_in": "r²SCAN", "starting_structure": "a calculated one from the Alexandria database"}, "values": {"plasma_frequency_eV": 4.18, "rms_fermi_velocity_1e5_m_per_s": 6.5, "resistivity_times_mean_free_path_1e-16_ohm_m2": 19.4, "lowest_plasma_frequency_eV": 3.35, "highest_plasma_frequency_eV": 4.59, "resistivity_times_mean_free_path_along_best_axis_1e-16_ohm_m2": 16.8, "resistivity_times_mean_free_path_along_worst_axis_1e-16_ohm_m2": 27.7}, "ground_state": {"method": "r²SCAN", "program": "dft", "energy_above_hull_meV_per_atom": 79, "magnetic_order": "none"}, "notes_on_the_results": {"notes": ["The plasma frequency is 4.59 eV at 16° from c, 4.49 along b and 3.35 at 16° from the normal to the bc plane, with a root mean square of 4.18. On their own k-mesh, these sums have 0.37 states per eV and atom at the Fermi level.", "The resistivity times λ is 16.8 × 10⁻¹⁶ Ω m² along b, 16.9 at 18° from c and 27.7 at 18° from the normal to the bc plane, with a harmonic mean of 19.4."]}, "run_times": {"this_property": ["r²SCAN single point with band energies, 8 runs (10 atoms, 200 k-points): from 10 s (bands at 95 k-points) to 28 s (bands at 320 k-points) on 16 vCPUs, summing to 2.8 min.", "BoltzTraP2, band interpolation and Boltzmann transport, 4 runs (10 atoms, 6 bands): from 5 s (95 irreducible k-points) to 20 s (1,876 irreducible k-points) on 4 vCPUs (AMD EPYC), summing to 41 s.", "Together these used 48 vCPU-minutes."]}}